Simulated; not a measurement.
{"formula": "C9H14GdN3O10", "space_group": "P-1", "property": "electric field gradients and quadrupole couplings", "method": {"name": "r²SCAN+rVV10", "program": "dft", "known_error": "In our tests on 74 crystals, none a known magnet or with a U, 83 quadrupole couplings lay typically 10% from the measured ones, but small ones can be far off, and in four salts with nearly degenerate d orbitals Fe's Mössbauer splittings were mostly 1.6 to 3 times too large."}, "notes": ["The gradients are for atoms at rest. Vzz is the tensor's principal value of largest size. A coupling is the size of eQVzz/h, for the isotope's tabulated quadrupole moment Q (Stone, IAEA, INDC(NDS)-0833, 2021). A site's number counts its element's sites in the structure's order.", "Spin–orbit coupling is left out, which can move the gradients at and beside Gd. In our tests it moved some heavy elements' by next to nothing, and Bi's in Bi₂Se₃ by over half.", "The gradient at Gd is less sure than the known error says: in our tests on three metals, Gd's was 0.4 to 1.6 times the measured one.", "The gradients are those of the magnetic state, whose order, uneven filling of the orbitals or slight distortion can give a site a gradient or an asymmetry that the structure's symmetry forbids. Where it makes a site's atoms differ, the largest is given. An NQR line leaves out the hyperfine field of that order, which would split it.", "Our tests had no ²H, and no ¹⁴N in a molecule. Where water or a CH₃, NH₃ or NH₄ group turns, a measured coupling is an average, and can be far smaller.", "The remaining notes are on the crystal's structure and ground state.", "The gap in r²SCAN+rVV10 is typically 20 to 30% too narrow, by our tests.", "r²SCAN+rVV10 can choose the wrong magnetic order, or give one to a crystal that really has none."], "caution": "Some of these results are doubtful; see the notes after them.", "values": {"sites": {"N1": {"Vzz_1e21_V_per_m2": -7.74, "asymmetry": 0.11, "Vzz_axis": "at 89° to its shortest bond (to C)", "isotope": "14N", "quadrupole_coupling_size_MHz": 3.83, "highest_NQR_line_MHz": 2.97}, "N2": {"Vzz_1e21_V_per_m2": 6.09, "asymmetry": 0.56, "Vzz_axis": "at 29° to its shortest bond (to C)", "isotope": "14N", "quadrupole_coupling_size_MHz": 3.01, "highest_NQR_line_MHz": 2.68}, "N3": {"Vzz_1e21_V_per_m2": -7.9, "asymmetry": 0.05, "Vzz_axis": "at 90° to its shortest bond (to C)", "isotope": "14N", "quadrupole_coupling_size_MHz": 3.9, "highest_NQR_line_MHz": 2.98}, "H1": {"Vzz_1e21_V_per_m2": 2.72, "asymmetry": 0.06, "isotope": "2H", "quadrupole_coupling_size_MHz": 0.188, "highest_NQR_line_MHz": 0.144}, "H2": {"Vzz_1e21_V_per_m2": 2.65, "asymmetry": 0.04, "isotope": "2H", "quadrupole_coupling_size_MHz": 0.183, "highest_NQR_line_MHz": 0.139}, "H3": {"Vzz_1e21_V_per_m2": 2.72, "asymmetry": 0.06, "isotope": "2H", "quadrupole_coupling_size_MHz": 0.188, "highest_NQR_line_MHz": 0.144}, "H4": {"Vzz_1e21_V_per_m2": 2.73, "asymmetry": 0.08, "isotope": "2H", "quadrupole_coupling_size_MHz": 0.188, "highest_NQR_line_MHz": 0.145}, "H5": {"Vzz_1e21_V_per_m2": 3.19, "asymmetry": 0.15, "isotope": "2H", "quadrupole_coupling_size_MHz": 0.22, "highest_NQR_line_MHz": 0.173}, "H6": {"Vzz_1e21_V_per_m2": 3.71, "asymmetry": 0.13, "isotope": "2H", "quadrupole_coupling_size_MHz": 0.257, "highest_NQR_line_MHz": 0.201}, "H7": {"Vzz_1e21_V_per_m2": 3.28, "asymmetry": 0.13, "isotope": "2H", "quadrupole_coupling_size_MHz": 0.226, "highest_NQR_line_MHz": 0.177}, "H8": {"Vzz_1e21_V_per_m2": 3.71, "asymmetry": 0.13, "isotope": "2H", "quadrupole_coupling_size_MHz": 0.256, "highest_NQR_line_MHz": 0.2}, "H9": {"Vzz_1e21_V_per_m2": 3.94, "asymmetry": 0.12, "isotope": "2H", "quadrupole_coupling_size_MHz": 0.272, "highest_NQR_line_MHz": 0.212}, "H10": {"Vzz_1e21_V_per_m2": 2.7, "asymmetry": 0.07, "isotope": "2H", "quadrupole_coupling_size_MHz": 0.186, "highest_NQR_line_MHz": 0.143}, "H11": {"Vzz_1e21_V_per_m2": 2.72, "asymmetry": 0.07, "isotope": "2H", "quadrupole_coupling_size_MHz": 0.188, "highest_NQR_line_MHz": 0.144}, "H12": {"Vzz_1e21_V_per_m2": 2.72, "asymmetry": 0.04, "isotope": "2H", "quadrupole_coupling_size_MHz": 0.188, "highest_NQR_line_MHz": 0.142}, "H13": {"Vzz_1e21_V_per_m2": 3.66, "asymmetry": 0.14, "isotope": "2H", "quadrupole_coupling_size_MHz": 0.253, "highest_NQR_line_MHz": 0.199}, "H14": {"Vzz_1e21_V_per_m2": 2.71, "asymmetry": 0.04, "isotope": "2H", "quadrupole_coupling_size_MHz": 0.187, "highest_NQR_line_MHz": 0.142}, "Gd": {"Vzz_1e21_V_per_m2": -5.44, "asymmetry": 0.47, "isotope": "155Gd", "quadrupole_coupling_size_MHz": 167, "highest_NQR_line_MHz": 86.6}, "C1": {"Vzz_1e21_V_per_m2": -0.89, "asymmetry": 0.82}, "C2": {"Vzz_1e21_V_per_m2": 3.71, "asymmetry": 0.45}, "C3": {"Vzz_1e21_V_per_m2": 4.23, "asymmetry": 0.5}, "C4": {"Vzz_1e21_V_per_m2": 2.37, "asymmetry": 0.95}, "C5": {"Vzz_1e21_V_per_m2": 2.21, "asymmetry": 0.63}, "C6": {"Vzz_1e21_V_per_m2": 2.48, "asymmetry": 0.71}, "C7": {"Vzz_1e21_V_per_m2": 4.21, "asymmetry": 0.51}, "C8": {"Vzz_1e21_V_per_m2": 3.75, "asymmetry": 0.39}, "C9": {"Vzz_1e21_V_per_m2": -0.77, "asymmetry": 0.86}, "O1": {"Vzz_1e21_V_per_m2": 10.6, "asymmetry": 0.95, "isotope": "17O", "quadrupole_coupling_size_MHz": 6.53, "highest_NQR_line_MHz": 1.74}, "O2": {"Vzz_1e21_V_per_m2": -11.9, "asymmetry": 0.41, "isotope": "17O", "quadrupole_coupling_size_MHz": 7.35, "highest_NQR_line_MHz": 2.14}, "O3": {"Vzz_1e21_V_per_m2": -14.0, "asymmetry": 0.45, "isotope": "17O", "quadrupole_coupling_size_MHz": 8.64, "highest_NQR_line_MHz": 2.5}, "O4": {"Vzz_1e21_V_per_m2": -13.2, "asymmetry": 0.76, "isotope": "17O", "quadrupole_coupling_size_MHz": 8.19, "highest_NQR_line_MHz": 2.25}, "O5": {"Vzz_1e21_V_per_m2": 11.2, "asymmetry": 0.97, "isotope": "17O", "quadrupole_coupling_size_MHz": 6.95, "highest_NQR_line_MHz": 1.85}, "O6": {"Vzz_1e21_V_per_m2": -13.7, "asymmetry": 0.54, "isotope": "17O", "quadrupole_coupling_size_MHz": 8.45, "highest_NQR_line_MHz": 2.41}, "O7": {"Vzz_1e21_V_per_m2": -14.0, "asymmetry": 0.78, "isotope": "17O", "quadrupole_coupling_size_MHz": 8.65, "highest_NQR_line_MHz": 2.37}, "O8": {"Vzz_1e21_V_per_m2": -14.6, "asymmetry": 0.77, "isotope": "17O", "quadrupole_coupling_size_MHz": 9.01, "highest_NQR_line_MHz": 2.47}, "O9": {"Vzz_1e21_V_per_m2": -11.4, "asymmetry": 0.62, "isotope": "17O", "quadrupole_coupling_size_MHz": 7.04, "highest_NQR_line_MHz": 1.98}, "O10": {"Vzz_1e21_V_per_m2": 10.7, "asymmetry": 0.96, "isotope": "17O", "quadrupole_coupling_size_MHz": 6.61, "highest_NQR_line_MHz": 1.76}}}, "structure": {"cell": {"a": 8.143, "b": 8.801, "c": 10.502, "alpha": 82.21, "beta": 71.88, "gamma": 71.24}, "sites": [["N", "2i", 0.2106, 0.2309, 0.0767], ["N", "2i", 0.2226, 0.119, 0.2907], ["N", "2i", 0.2812, 0.3666, 0.2179], ["H", "2i", 0.0644, 0.5767, 0.3893], ["H", "2i", 0.0882, 0.6985, 0.2434], ["H", "2i", 0.0804, 0.1548, 0.9693], ["H", "2i", 0.1259, 0.3401, 0.9111], ["H", "2i", 0.252, 0.7756, 0.7659], ["H", "2i", 0.2443, 0.8506, 0.9915], ["H", "2i", 0.2633, 0.6591, 0.6563], ["H", "2i", 0.2826, 0.6707, 0.966], ["H", "2i", 0.2783, 0.4084, 0.5552], ["H", "2i", 0.4088, 0.5444, 0.1545], ["H", "2i", 0.4167, 0.4524, 0.3137], ["H", "2i", 0.4193, 0.0163, 0.8944], ["H", "2i", 0.4229, 0.3956, 0.6244], ["H", "2i", 0.4532, 0.1984, 0.8183], ["Gd", "2i", 0.2483, 0.9887, 0.5115], ["C", "2i", 0.1604, 0.6301, 0.3147], ["C", "2i", 0.1805, 0.2188, 0.949], ["C", "2i", 0.1943, 0.7476, 0.3856], ["C", "2i", 0.2102, 0.0993, 0.1691], ["C", "2i", 0.2558, 0.3623, 0.0948], ["C", "2i", 0.253, 0.2502, 0.3166], ["C", "2i", 0.3198, 0.0902, 0.7283], ["C", "2i", 0.3302, 0.5007, 0.2479], ["C", "2i", 0.3551, 0.1308, 0.8491], ["O", "2i", 0.0602, 0.8569, 0.4507], ["O", "2i", 0.1626, 0.1003, 0.7293], ["O", "2i", 0.1983, 0.9749, 0.1374], ["O", "2i", 0.2503, 0.7701, 0.6732], ["O", "2i", 0.2605, 0.2645, 0.4323], ["O", "2i", 0.2718, 0.4685, 0.0076], ["O", "2i", 0.2926, 0.773, 0.9212], ["O", "2i", 0.2989, 0.4553, 0.6253], ["O", "2i", 0.3512, 0.7404, 0.3853], ["O", "2i", 0.451, 0.039, 0.624]], "relaxed_in": "r²SCAN+rVV10", "starting_structure": "a measured one from the Crystallography Open Database"}, "ground_state": {"method": "r²SCAN+rVV10", "program": "dft", "energy_above_hull_meV_per_atom": 104, "magnetic_order": "ferromagnetic", "kind_of_order_is_decided_in_this_method": false}, "notes_on_the_results": {"notes": ["By Löwdin's projections, N1's p orbital along the axis of Vzz holds 1.56 electrons, and the two across it 1.19 each on average; N2's p orbital along the axis of Vzz holds 1.13 electrons, and the two across it 1.46 each on average; N3's p orbital along the axis of Vzz holds 1.55 electrons, and the two across it 1.19 each on average. These counts move charge from anions to cations, so they compare only between sites with like neighbours, and to about 0.03 electron. In our tests such counts followed large changes of a gradient, but not always those of about 10%.", "Where the asymmetry is near 1, Vzz's sign and axis say little.", "The remaining notes are on the crystal's structure and ground state.", "The magnetic order is undecided, since the lowest states are too close to rank with confidence."]}, "run_times": {"this_property": ["r²SCAN+rVV10 single point with electric field gradients (74 atoms, 80 k-points, spin-polarised): 4.3 min on 16 vCPUs (AMD EPYC).", "r²SCAN+rVV10 single point (74 atoms, 80 k-points, spin-polarised): 3.9 min on 16 vCPUs (AMD EPYC).", "Together these used 2.2 vCPU-hours."]}}